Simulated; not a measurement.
{"formula": "Na3DyCl6", "space_group": "P2_1/c", "property": "Bader charges", "method": {"name": "r²SCAN+rVV10, with Bader's analysis of the density", "program": "our DFT code", "known_error": "In our tests on ten compounds of lanthanides with 4f in the core, our DFT code's charge on the lanthanide was 0.03 to 0.08 e higher than VASP's, and no other element's differed by more."}, "notes": ["A Bader charge is not an oxidation state: in a salt it's usually smaller, and in an alloy it also counts how the atoms share the space.", "Our own script averages the atoms' charges, and gives any maximum of the density on a bond between two like atoms of a non-metal or metalloid to those atoms.", "The remaining notes are on the crystal's structure and ground state.", "Dy is calculated as trivalent, with its 4f electrons held in the core, so their moment and levels are left out. Its PAW file is pslibrary's, regenerated with an added f projector that was set by agreement with VASP.", "The gap in r²SCAN+rVV10 is usually too narrow, but the 4f levels that are left out, above all Pr's and Tb's, can really lie inside a wide gap, and make the real one narrower still."], "structure": {"cell": {"a": 6.7, "b": 7.226, "c": 11.932, "beta": 122.89}, "sites": [["Na", "2a", 0, 0, 0], ["Na", "4e", 0.2077, 0.0882, 0.7418], ["Dy", "2d", 0.5, 0, 0.5], ["Cl", "4e", 0.1114, 0.1802, 0.4313], ["Cl", "4e", 0.2518, 0.6917, 0.4205], ["Cl", "4e", 0.4052, 0.0625, 0.2576]], "relaxed_in": "r²SCAN+rVV10", "starting_structure": "a measured one from the Crystallography Open Database"}, "values": {"mean_charges_e": {"Na": 0.89, "Dy": 2.13, "Cl": -0.8}, "mean_basin_volumes_Å3": {"Na": 9.5, "Dy": 14.9, "Cl": 33.2}}, "ground_state": {"method": "r²SCAN+rVV10", "program": "our DFT code", "energy_above_hull_meV_per_atom": 7, "magnetic_order_without_4f_moments": "none"}, "run_times": {"this_property": ["Our DFT code, r²SCAN+rVV10 single point with Bader charges (20 atoms, 90 k-points): 16 s on 16 vCPUs (AMD EPYC)."]}}